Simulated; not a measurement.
{"formula": "CdTe", "space_group": "P6_3mc", "property": "shifts of the vibrations at Γ with pressure", "method": {"name": "harmonic modes at Γ, from force constants by displacements in r²SCAN+rVV10, in cells with 2% less and more volume, with the shape and atoms relaxed", "program": "The DFT code, with our own scripts for the modes and their slopes", "known_error": "In our tests on 14 insulators without moments, half of 62 measured slopes, all under 10 cm⁻¹ per GPa, were met within 0.4, and nine in ten within 1.1."}, "notes": ["A Grüneisen parameter is −d ln ν/d ln V, and a slope is that times the frequency over the bulk modulus, both at zero pressure and 0 K.", "Under 50 cm⁻¹ neither a Grüneisen parameter nor a slope counts as a value, since a small error in the forces can change them much.", "In our tests, two codes' Grüneisen parameters differed by up to 0.15 for lines above 170 cm⁻¹, and mostly by up to 0.4 for those from 90 to 150, and none under 90 was compared. For a line near 90 cm⁻¹ that pressure softens fast, they were −5.9 and −4.4.", "Polar modes are taken at their transverse frequencies.", "The values leave out spin–orbit coupling.", "The remaining notes are on the crystal's structure and ground state.", "The gap in r²SCAN+rVV10 is typically 20 to 30% too narrow, by our tests.", "With spin–orbit coupling a gap in r²SCAN+rVV10 is usually too narrow, so it needn't be nearer the real one than the gap without."], "structure": {"cell": {"a": 4.605, "c": 7.55}, "sites": [["Cd", "2b", "1/3", "2/3", 0], ["Te", "2b", "1/3", "2/3", 0.3742]], "relaxed_in": "r²SCAN+rVV10", "starting_structure": "a calculated one from the Materials Project"}, "values": {"highest_mode_slope_cm-1_per_GPa": 6.3, "highest_mode_gruneisen_parameter": 1.8, "least_gruneisen_parameter_of_modes_from_50_cm-1": 0.7, "modes": [{"frequency_cm-1": 26, "symmetry": "E2", "allowed_in": "Raman", "gruneisen_parameter": null, "slope_cm-1_per_GPa": null, "kinetic_energy_and_motion": "Cd 53%, Te 47%"}, {"frequency_cm-1": 107, "symmetry": "B1", "allowed_in": "neither Raman nor infrared", "gruneisen_parameter": 0.7, "slope_cm-1_per_GPa": 1.7, "kinetic_energy_and_motion": "Cd 64%, Te 36%"}, {"frequency_cm-1": 140, "symmetry": "A1", "allowed_in": "Raman and infrared", "gruneisen_parameter": 1.9, "slope_cm-1_per_GPa": 6.3, "kinetic_energy_and_motion": "Cd 53%, Te 47%; stretches Cd–Te"}, {"frequency_cm-1": 142, "symmetry": "E2", "allowed_in": "Raman", "gruneisen_parameter": 2.0, "slope_cm-1_per_GPa": 6.5, "kinetic_energy_and_motion": "Te 53%, Cd 47%; stretches Cd–Te"}, {"frequency_cm-1": 142, "symmetry": "E1", "allowed_in": "Raman and infrared", "gruneisen_parameter": 1.7, "slope_cm-1_per_GPa": 5.8, "kinetic_energy_and_motion": "Cd 53%, Te 47%; stretches Cd–Te"}, {"frequency_cm-1": 146, "symmetry": "B1", "allowed_in": "neither Raman nor infrared", "gruneisen_parameter": 1.8, "slope_cm-1_per_GPa": 6.3, "kinetic_energy_and_motion": "Te 64%, Cd 36%"}], "bulk_modulus_GPa": 42, "percent_change_of_axes_for_1_percent_of_volume": {"a": 0.35, "c": 0.3}}, "measured": ["Measured on CdTe (cubic ZnS type, F-43m): bulk modulus 42 GPa (mean cation polyhedral modulus, equals crystal's by symmetry).", "Measured on CdTe (cubic, F-43m): bulk modulus 42.4 GPa (298 K).", "Measured on CdTe (zincblende, F-43m): bulk modulus 42 GPa."], "ground_state": {"method": "r²SCAN+rVV10", "program": "dft", "energy_above_hull_meV_per_atom": 0, "magnetic_order": "none"}, "notes_on_the_results": {"notes": ["A separate calculation of its harmonic spectrum, by frozen waves, found no imaginary mode at its own wavevectors."]}, "run_times": {"this_property": ["r²SCAN+rVV10 relaxation in a fixed cell, 5 runs (4 atoms, 320 k-points): from 10 s (1 step) to 18 s (3 steps) on 4 vCPUs (AMD EPYC), summing to 66 s.", "r²SCAN+rVV10 finite-difference Γ-point phonons with their ground state, 4 runs (4 atoms): from 15 s (196 k-points) to 40 s (847 k-points) on 16 vCPUs (AMD EPYC), summing to 2.1 min.", "Together these used 38 vCPU-minutes."]}}